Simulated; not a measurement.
{"property": "capture of carriers at a defect's level", "host": "bulk 2H-MoS₂", "formula": "MoS2", "space_group": "P6_3/mmc", "defect": "Re on a site of Mo", "symbol": "Re_Mo", "level": "(+1/0)", "series": ["Capture at the levels of Re_Mo in bulk 2H-MoS₂", "Capture at the (+1/0) level of Re_Mo in bulk 2H-MoS₂, alone and with a neighbouring defect", "Capture at the (+1/0) level of defects on a site of Mo in bulk 2H-MoS₂", "Capture at the (+1/0) level of Re on a cation's site, in several hosts"], "method": "Every value is calculated by DFT, and not measured, in our plane-wave PAW DFT code. Each is under its method's name: the screened hybrid HSE06; DD-r²SCAN, which is r²SCAN with a share of 1/ε∞ = 0.084 of unscreened exact exchange; the middle-range hybrid HISS; or plain r²SCAN, whose gap is too narrow. The cell has 120 sites, on the measured lattice (Physical Review B 65, 0921051, 2002), with one mean-value k-point and smooth cutoffs centred on 330 eV (HSE06 and HISS) and 450 eV (DD-r²SCAN and r²SCAN). Each charge's start came from a search of many sites, shapes and spins in r²SCAN and HSE06, on an earlier build. HSE06 relaxed those starts. To find two states that a downhill path joins, one charge's structure is then given the other charge and relaxed. Each method relaxed both states at those spins, and followed each along the line through the minima, with closed shells kept unpolarised. Lower electronic states were searched for at both minima's structures, and not at the other points. The points take a looser SCF tolerance than the default, which moved a test's energy by under 0.2 meV. Where the carrier leaves its orbital on the defect, the difference of the two curves is extended as a straight line. Levels have Kumagai and Oba's correction (Phys. Rev. B 89, 195205), and count from that method's own band edges. The ions beyond the cell are added, as a second vibration that a point charge displaces, to the relaxation energies, Huang–Rhys factors, light, barriers and cross-sections. Cross-sections follow Alkauskas, Yan and Van de Walle (Phys. Rev. B 90, 075202), on each method's anharmonic curves. All take HSE06's electron–phonon coupling with the bands within 26 meV of the edge, uncorrected for the cell's charge, and a point charge's Sommerfeld factor at HSE06's harmonic mean mass. That analysis is by our own code. There is no spin–orbit coupling, dispersion term, vibrational entropy or narrowing of the gap by vibrations.", "lab_check": {"result": "This kind missed most of the marks that were set before it was compared with measurements. Only its levels passed. The figures are HSE06's, mostly for Si, Ge and GaN, and no gate oxide or silicon nitride was checked.", "levels": "Passed in HSE06 and DD-r²SCAN, and missed in the other two. 55 of 57 were found, and missed by 0.13 eV on average (10% of the gap), and by up to 0.67. DD-r²SCAN's missed by 0.13, HISS's by 0.18 and r²SCAN's by 0.28. Differences within a host missed by 0.14 eV, which is 90% of their mean size, though those over 0.2 eV had the right sign in 93% of pairs. The only three in oxides (Ga₂O₃ and ZnO) were all about 0.4 eV too shallow (34 to 71% of their depth). HSE06's gaps of GaN and AlN are 8% too narrow, and the other hybrids' 5 to 16% too wide. Oxides' gaps may be further off.", "relaxation_energies": "Missed. 20 were too large by 0.17 eV on average (53% of the measured mean), as an offset and not a factor, and the other hybrids' were larger still. In GaN about 0.07 eV of that comes from how the measured ones are defined. Changes within a host were good to 28%, and those over 0.1 eV had the right sign in 96% of pairs. Ten phonon energies were 37% too low, largely as they leave out the ions beyond the cell.", "light": "Missed. All 16 energies were too low, by 0.45 eV on average (17%; DD-r²SCAN's missed by 12% and HISS's by 11%) and by up to 1.3 in ZnO, though changes over 0.2 eV within a host all had the right sign. Ten widths in GaN were within 11% on average, but their order was unreliable.", "cross_sections": "Missed badly. 30 of 44 got a value. The 16 that release under three times their relaxation energy were off by a median factor of 10, and by up to 10⁵. The other 14 were off by a median factor of about 6,000, and by up to 10¹⁰ or more, nearly all too low, as were all 7 at attractive centres.", "barriers": "Missed. The cross-sections' own had a value for only 11, which missed by 0.02 eV on average, or as much as their size. Of the 16 classical barriers on the curves, 8 were under 0.1 eV, and the rest were 0.12 to 2.3 eV. So a high barrier or a small cross-section here doesn't show that the real capture is slow."}, "known_error": "A random sample, of 69 levels of 25 defects, was repeated in HSE06 in a cell about twice as large, at one k-point. In gaps over 2 eV the levels moved by 0.3% of the gap on average, the relaxation energies by 1.5% of their mean and the barriers by 5% of theirs. In narrower gaps those were 1.3%, 7% and 27%, the last mostly in a few cases. Cross-sections typically moved under twofold, but at worst by over 10⁵ (in Ge). By the later, fuller set of those repeats, about one in nine distances between the minima, and one in seven Huang–Rhys factors, moved by 10% or more. Searching 26 crossings in all coordinates changed their barriers by about 20% of their mean, and lowered 5 by over 0.1 eV. In a small cell, VASP's HSE06 repeated 172 sums of the two relaxation energies to 0.3% of their mean in the wider gaps, and to 0.5% in the narrower. In one more it ended in another electronic state, and was 55% higher. A barrier that rests on an extended curve is rough. Searching 61 defects again, with three times the random moves, found a lower state at 7 of their 183 stable charges (4%).", "definitions": "Q is the mass-weighted distance along the straight line from the higher charge's minimum (x = 0) to the lower's (x = 1). A charge's relaxation energy is its energy at the other's structure above its own minimum. Its phonon energy is from the cell's curvature along Q about that minimum, and its Huang–Rhys factor counts the phonons in its relaxation. A barrier on the curves is the least classical energy at which the two states meet, with the carrier at its band's edge. Tunnelling or a crossing off the line can make a real activation energy far lower, and a repulsive centre's field adds to it. Marcus's is (released − λ)²/4λ, for the mean relaxation energy λ, where the two are within twofold. A capture is inverted if it releases more than the final charge's relaxation energy. Light's energies are vertical ones, between the level and that band's edge. They're given where they lie in the gap and both charges keep the carrier on the defect, and don't show that it glows. A width is at half height, for a Gaussian. It takes one vibration along the line for all those in the cell, and so is narrower than they would give wherever soft and stiff ones both take part. A cross-section is for direct capture by many phonons alone, into one final structure, and is the coefficient over √(3kT/m), with the density-of-states mass. It leaves out capture through excited or hydrogen-like states, other vibrations, Auger capture and light, so a real one can be far larger. The carrier is taken to be in its band, though many oxides trap holes by themselves. A host's atom between the sites, with an empty site beside it, has sometimes just swung aside by about 1 Å, with its bonds whole. A small v is a vacancy.", "notes_with_values_in_HSE06_unless_they_name_another_method": ["Some of these results are doubtful; see the notes after them."], "band_gap_eV": {"HSE06": 1.34, "DD-r²SCAN": 1.37, "HISS": 1.33, "r²SCAN": 0.99}, "level_above_valence_band_eV": {"HSE06": 0.97, "DD-r²SCAN": 0.97, "HISS": 0.9, "r²SCAN": 0.81}, "distance_between_the_minima_u½Å": {"HSE06": 2.41, "DD-r²SCAN": 2.26, "HISS": 2.29, "r²SCAN": 2.07}, "longest_move_of_an_atom_Å": {"HSE06": 0.13, "DD-r²SCAN": 0.13, "HISS": 0.12, "r²SCAN": 0.12}, "states": [{"charge": 1, "net_spin_μB": 0, "structure_in_HSE06": "One Re lies on a 6-fold site of Mo, with 6 S at 2.37 Å.", "relaxation_energy_eV": {"HSE06": 0.27, "DD-r²SCAN": 0.24, "HISS": 0.26, "r²SCAN": 0.2}, "phonon_energy_meV": {"HSE06": 20, "DD-r²SCAN": 20, "HISS": 21, "r²SCAN": 20}, "Huang_Rhys_factor": {"HSE06": 14.0, "DD-r²SCAN": 12.0, "HISS": 13.0, "r²SCAN": 10.0}}, {"charge": 0, "net_spin_μB": 1, "structure_in_HSE06": "One Re lies on a 6-fold site of Mo, with 6 S at 2.35 to 2.39 Å.", "relaxation_is_a_rough_one_from_an_extended_curve_in": "r²SCAN", "relaxation_energy_eV": {"HSE06": 0.14, "DD-r²SCAN": 0.12, "HISS": 0.2, "r²SCAN": 0.1}, "phonon_energy_meV": {"HSE06": 18, "DD-r²SCAN": 18, "HISS": 19, "r²SCAN": 17}, "Huang_Rhys_factor": {"HSE06": 7.9, "DD-r²SCAN": 6.9, "HISS": 10.0, "r²SCAN": 5.7}}], "electron_capture": {"reaction": "Re_Mo(+1) + e⁻ → Re_Mo(0)", "centre": "attractive", "energy_released_eV": {"HSE06": 0.37, "DD-r²SCAN": 0.4, "HISS": 0.43, "r²SCAN": 0.18}, "barrier_rests_on_an_extended_curve_in": "HSE06, DD-r²SCAN, HISS and r²SCAN", "barrier_on_the_curves_eV": {"HSE06": "0.0 to 2.5, by where the extension begins", "DD-r²SCAN": 0.17, "HISS": "0.0 to 0.2, by where the extension begins", "r²SCAN": 0.04}, "Marcus's_barrier_eV": {"HSE06": 0.03, "DD-r²SCAN": 0.06, "HISS": 0.04}, "emitted_light_eV": {"HSE06": 0.23, "DD-r²SCAN": 0.28, "HISS": 0.23}, "absorbed_light_that_frees_the_carrier_eV": {"HSE06": 0.64, "DD-r²SCAN": 0.64, "HISS": 0.69, "r²SCAN": 0.38}, "doubts_on_the_cross_section": "An attractive centre often captures much faster through its hydrogen-like states. A value over 2.4e-14 cm² passes what s-wave scattering allows at 300 K, so it only shows that the capture is very fast.", "direct_multiphonon_cross_section_at_300_K_cm²": {"DD-r²SCAN": 2.2e-14, "r²SCAN": 9.1e-13}, "in_HSE06": {"coupling_eV_per_u½Å": 0.047, "coupling_taken_at": "Re_Mo(0)", "Sommerfeld_factor_at_300_K": 10.0}}, "hole_capture": {"reaction": "Re_Mo(0) + h⁺ → Re_Mo(+1)", "centre": "neutral", "energy_released_eV": {"HSE06": 0.97, "DD-r²SCAN": 0.97, "HISS": 0.9, "r²SCAN": 0.81}, "barrier_on_the_curves_eV": {"HSE06": 0.43, "DD-r²SCAN": 0.51, "HISS": 0.37, "r²SCAN": 0.37}, "Marcus's_barrier_eV": {"HSE06": 0.71, "DD-r²SCAN": 0.85, "HISS": 0.48}, "emitted_light_eV": {"HSE06": 0.7, "DD-r²SCAN": 0.73, "HISS": 0.63, "r²SCAN": 0.61}, "its_width_at_0_K_eV": {"HSE06": 0.18, "DD-r²SCAN": 0.17, "HISS": 0.18, "r²SCAN": 0.16}, "absorbed_light_that_frees_the_carrier_eV": {"HSE06": 1.11, "DD-r²SCAN": 1.09, "HISS": 1.09}, "doubts_on_the_cross_section": "In HSE06 the capture releases over three times its relaxation energy, where one vibration gives far too little, and other routes usually take over.", "direct_multiphonon_cross_section_at_300_K_cm²": {"HSE06": 2.4e-21, "DD-r²SCAN": 3.5e-22, "HISS": 1.4e-20, "r²SCAN": 1.4e-20}, "its_range_among_the_hybrids_in_decades": 1.6, "in_HSE06": {"coupling_eV_per_u½Å": 0.008, "coupling_taken_at": "Re_Mo(0)", "Sommerfeld_factor_at_300_K": 1.0, "coefficient_at_300_K_cm³_per_s": 3.4e-14, "cross_section_cm²": {"150 K": 3.8e-24, "450 K": 7.6e-20}, "its_activation_energy_near_300_K_eV": 0.24}}, "agreement_between_methods": {"the_level_lies": {"in the gap's upper half": "HSE06, DD-r²SCAN, HISS and r²SCAN"}, "the_lower_barrier_on_the_curves_is": {"the electron's": "DD-r²SCAN and r²SCAN"}, "the_electron's_capture_is": {"inverted": "HSE06, DD-r²SCAN, HISS and r²SCAN"}, "the_hole's_capture_is": {"inverted": "HSE06, DD-r²SCAN, HISS and r²SCAN"}, "range_of_λ_among_the_hybrids_as_percent_of_its_mean": 23}, "atoms_in_HSE06": {"orbital_that_takes_the_carrier": "By Löwdin's projections at x = 0.5 and one k-point, which can make like atoms differ, it has 29% on Re1 (mostly d), 14% on Mo1 (mostly d) and 12% on Mo4 (mostly d), and 4% on the half of the atoms that is furthest from the defect.", "bonds_and_near_distances_that_change_most_Å_from_+1_to_0": ["Re1–Mo1 3.16 → 3.35", "S1–Mo1 2.389 → 2.418", "S3–Mo1 2.388 → 2.418", "S4–Mo4 2.389 → 2.416", "S6–Mo4 2.389 → 2.416", "S5–Re1 2.370 → 2.346", "S2–Re1 2.370 → 2.345"], "columns": "atom | place at x = 0, in Å from the defect's middle | move to x = 1, in Å | moments at x = 0 and 1, in μB | Bader charges likewise", "nearest_atoms": ["Re1 | 0.00 0.00 0.00 | -0.12 -0.07 0.00 | 0.00 0.47 | 1.05 1.06", "S1 | 0.00 1.81 -1.53 | 0.03 -0.03 0.03 | 0.00 0.03 | -0.59 -0.62", "S2 | -1.57 -0.91 1.53 | -0.06 -0.04 0.03 | 0.00 0.02 | -0.59 -0.61", "S3 | 0.00 1.81 1.53 | 0.03 -0.03 -0.03 | 0.00 0.03 | -0.59 -0.62", "S4 | 1.57 -0.91 1.53 | -0.01 0.04 -0.03 | 0.00 0.03 | -0.59 -0.62", "S5 | -1.57 -0.91 -1.53 | -0.06 -0.04 -0.03 | 0.00 0.02 | -0.59 -0.61", "S6 | 1.57 -0.91 -1.53 | -0.01 0.04 0.03 | 0.00 0.03 | -0.59 -0.62", "Mo1 | 1.58 2.74 0.00 | 0.06 0.04 0.00 | 0.00 0.20 | 1.33 1.31", "Mo2 | -1.58 -2.74 0.00 | -0.03 -0.01 0.00 | 0.00 -0.01 | 1.33 1.31", "Mo3 | -3.16 0.01 0.00 | -0.01 -0.02 0.00 | 0.00 -0.01 | 1.33 1.31", "Mo4 | 3.16 0.00 0.00 | 0.06 0.03 0.00 | 0.00 0.16 | 1.33 1.32"]}, "curves_in_HSE06": {"columns": "x | Q in u½Å | the cell's energy in eV above its own minimum, of Re_Mo(+1) | of Re_Mo(0). Brackets mark a point that the curve leaves out, as one charge's electrons are changing their state there or before it, and a dash one that wasn't obtained.", "points": ["-2.96 | -7.15 | 2.616 | –", "-2.20 | -5.32 | 1.410 | –", "-1.46 | -3.52 | 0.607 | –", "-0.72 | -1.73 | 0.144 | (0.223)", "0.00 | 0.00 | 0.000 | (0.140)", "0.25 | 0.60 | 0.017 | 0.102", "0.50 | 1.21 | 0.068 | 0.050", "0.75 | 1.81 | 0.152 | 0.013", "1.00 | 2.41 | 0.268 | 0.000", "1.82 | 4.39 | 0.864 | 0.159", "2.58 | 6.24 | 1.686 | 0.606", "3.39 | 8.19 | 2.790 | 1.391", "4.28 | 10.34 | (4.166) | 2.571"]}, "host_crystal": {"primitive_cell_Å": ["3.1690 0.0000 0.0000", "-1.5845 2.7444 0.0000", "0.0000 0.0000 12.3240"], "supercell_matrix": [[4, 0, 0], [0, -1, -1], [3, 5, 0]], "nearest_image_Å": 12.7, "means_over_directions_in_r²SCAN": {"optical_permittivity": 11.87, "static_permittivity": 12.0, "mean_longitudinal_optical_phonon_meV": 49}, "masses_of_one_band_and_valley_in_HSE06": {"electron": {"density_of_states": 1.8, "harmonic_mean": 0.58}, "hole": {"density_of_states": 0.68, "harmonic_mean": 0.67}}}, "notes_on_the_results": {"notes_with_values_in_HSE06_unless_they_name_another_method": ["In HSE06 and HISS the range of the electron's barrier includes an extension from a point at which two orbitals seem to mix, which tends to be too high.", "In HSE06 and DD-r²SCAN the carrier changes its orbital on the defect between the minima. The curves keep to one orbital, so barriers beyond that change are less sure.", "In HISS the curves leave out one or more points at or between the minima, from where the energy or slope breaks from their trend, so barriers beyond that are less sure.", "This donor's level is probably too deep, as a hybrid in a small cell can bind a shallow donor's electron too tightly."]}, "run_times": ["HSE06 relaxation and search for lower electronic states in our DFT code, 3 runs (120 atoms): 23 to 30 s each on one H100.", "HSE06 in our DFT code: both charges' relaxations, the points of both curves, and the searches for lower electronic states (120 atoms): 167 s on one H100.", "HSE06 relaxation of the perfect supercell, and band edges in the primitive cell, in our DFT code (120 atoms): 12 s on one H100.", "HSE06 electron–phonon couplings with the band edges in our DFT code (120 atoms): 78 s on one H100.", "DD-r²SCAN in our DFT code: both charges' relaxations, the points of both curves, and the searches for lower electronic states (120 atoms): 178 s on one H100.", "DD-r²SCAN relaxation of the perfect supercell, and band edges in the primitive cell, in our DFT code (120 atoms): 14 s on one H200.", "HISS in our DFT code: both charges' relaxations, the points of both curves, and the searches for lower electronic states (120 atoms): 258 s on one H100.", "HISS relaxation of the perfect supercell, and band edges in the primitive cell, in our DFT code (120 atoms): 26 s on one H100.", "r²SCAN in our DFT code: both charges' relaxations, the points of both curves, and the searches for lower electronic states (120 atoms): 942 s on 32 vCPUs (Intel Xeon 6975P-C).", "r²SCAN relaxation of the perfect supercell, and band edges in the primitive cell, in our DFT code (120 atoms): 13 s on 32 vCPUs (AMD EPYC)."]}